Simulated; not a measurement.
{"formula": "FeBr2Cl", "space_group": "Imm2", "property": "effective masses", "method": {"name": "r²SCAN+U+rVV10 without spin–orbit coupling or phonons, as the bare bands' conductivity masses, averaged over each edge's carriers at 300 K", "program": "The DFT code and BoltzTraP2 26.3.1"}, "notes": ["A carrier's mass is the harmonic mean over directions.", "The distance to the next band is the least at one k-point, among the states within 0.1 eV of the edge.", "The masses are averaged over magnetic domains.", "The moments are held in their order, which a real crystal may have lost at 300 K. Another order, even of nearly the same energy, can halve or double a heavy mass.", "Values are capped at 50 mₑ. A heavier mass is only rough, and the interpolation's noise can make it far too light.", "The magnetic cell is 4 times as large as the crystal's primitive cell. That folds the bands, so the next band can be the same one, brought from another wavevector.", "These masses can depend strongly on the U, and with the same U two codes differed by a quarter in one of our tests. Real carriers in such a crystal may hop as small polarons, which are left out.", "The remaining notes are on the crystal's structure and ground state.", "In our tests on five chlorides and bromides, the gap in r²SCAN with a U was up to 1.5 eV too narrow.", "r²SCAN+U+rVV10 can choose the wrong magnetic order, or give one to a crystal that really has none."], "caution": "Some of these results are doubtful; see the notes after them.", "values": {"electron_mass_mₑ": 16, "electron_masses_by_direction_mₑ": {"along a": 9.5, "along c": 12, "along b": "over 50"}, "electron_density_of_states_mass_mₑ": 12, "effective_density_of_conduction_states_at_300_K_per_cm3": 1.1e+21, "distance_to_the_next_conduction_band_of_its_spin_eV": 0.03, "hole_mass_mₑ": 2.6, "hole_masses_by_direction_mₑ": {"along a": 1.5, "along b": 2.3, "along c": 16}, "hole_density_of_states_mass_mₑ": 5.4, "effective_density_of_valence_states_at_300_K_per_cm3": 3.1e+20, "distance_to_the_next_valence_band_of_its_spin_eV": 0.04}, "structure": {"cell": {"a": 3.534, "b": 10.998, "c": 5.562}, "sites": [["Fe", "2a", 0, 0, 0], ["Br", "4d", 0, 0.3445, 0.3983], ["Cl", "2a", 0, 0, 0.3896]], "relaxed_in": "r²SCAN+U+rVV10 (U = 2.5 eV on Fe)", "starting_structure": "a calculated one from the Alexandria database"}, "ground_state": {"method": "r²SCAN+U+rVV10", "program": "dft", "energy_above_hull_meV_per_atom": 60, "magnetic_order": "antiferromagnetic"}, "notes_on_the_results": {"notes": ["Electrons: 9.49 mₑ along a, 12.4 along c and 130 along b, with a harmonic mean of 15.5. Their density-of-states mass, with all bands and valleys, is 12.1 mₑ. At the edge's own wavevector, the next band of its spin lies 0.13 eV higher. Among the states within 0.1 eV of the edge, that vertical distance falls to about 0.03 eV."], "on_the_method": {"known_error": "We have no test on magnets or on bands as narrow as its electrons', whose masses depend strongly on the functional and the U, and whose real carriers often hop as small polarons."}}, "run_times": {"this_property": ["r²SCAN+U+rVV10 single point with band energies, 6 runs (16 atoms, 144 k-points, spin-polarised): from 60 s (bands at 1 k-point) to 4.6 min (bands at 320 k-points) on 16 vCPUs (Intel Xeon), summing to 18 min.", "BoltzTraP2, band interpolation and Boltzmann transport (16 atoms, 32 bands, 595 irreducible k-points): 13 s on 4 vCPUs (AMD EPYC).", "Together these used 4.7 vCPU-hours."]}}